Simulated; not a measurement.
{"formula": "Au5GaBi", "space_group": "P4/mmm", "property": "Mössbauer parameters", "of": {"nucleus": "197Au"}, "method": {"name": "r²SCAN", "program": "dft", "known_error": "Those of linear gold(I) were 11 to 38% too small, and those of square-planar gold(III) up to 1.9 mm/s off, most of all where the measured one is near zero."}, "notes": ["Spin–orbit coupling is left out, which can move the gradients at and beside Au and Bi. In our tests it moved some heavy elements' by next to nothing, and Bi's in Bi₂Se₃ by over half."], "structure": {"cell": {"a": 4.073, "c": 8.547}, "sites": [["Au", "1a", 0, 0, 0], ["Au", "4i", 0, 0.5, 0.2395], ["Ga", "1c", 0.5, 0.5, 0], ["Bi", "1b", 0, 0, 0.5]], "relaxed_in": "r²SCAN", "starting_structure": "a calculated one from the Alexandria database"}, "values": {"sites": {"Au1": {"isomer_shift_mm_per_s": null, "quadrupole_splitting_mm_per_s": -0.99, "Vzz_1e21_V_per_m2": -9.36, "asymmetry": 0, "Vzz_axis": "along c"}, "Au2": {"isomer_shift_mm_per_s": null, "quadrupole_splitting_mm_per_s": 0.93, "Vzz_1e21_V_per_m2": 8.52, "asymmetry": 0.41, "Vzz_axis": "along c"}}}, "ground_state": {"method": "r²SCAN", "program": "dft", "energy_above_hull_meV_per_atom": 100, "magnetic_order": "none"}, "notes_on_the_results": {"notes": ["The parameters are for atoms at rest. Velocities are for the γ ray of 77.3 keV. The splitting has the sign of eQVzz, for the ground level's tabulated quadrupole moment Q of +547 mb (Stone, IAEA, INDC(NDS)-0833, 2021). A site's number counts its element's sites in the structure's order.", "At Au1 the isomer shift comes out as +0.37 mm/s.", "At Au2 the isomer shift comes out as +1.02 mm/s.", "By Löwdin's projections in the DFT code, Au1's d orbitals hold 9.70 electrons, and dxy + dx²−y² − (dxz + dyz)/2 − dz² is −0.03, with z along the axis of Vzz; Au2's d orbitals hold 9.71 electrons, and dxy + dx²−y² − (dxz + dyz)/2 − dz² is +0.01, with z along the axis of Vzz. These counts move charge from anions to cations, so they compare only between sites with like neighbours, and to about 0.03 electron. A positive imbalance makes Vzz more positive, but uneven p orbitals, which aren't counted, often outweigh it.", "The isomer shift is against a source in Pt, from the density at the nucleus by a straight line that is fitted to the measured shifts of 12 sites. It misses those by nearly a fifth of their range, so the shift isn't given as a value."]}, "run_times": {"this_property": ["r²SCAN single point with electric field gradients (7 atoms, 2,744 k-points): 43 s on 4 vCPUs (Intel Xeon).", "r²SCAN single point with electric field gradients on a coarser k-mesh as a check (7 atoms, 1,280 k-points): 38 s on 4 vCPUs (Intel Xeon).", "r²SCAN single point (7 atoms, 576 k-points): 13 s on 4 vCPUs (AMD EPYC).", "Together these used 6.3 vCPU-minutes."]}}